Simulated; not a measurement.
{"material": "amorphous SiO₂/largely crystalline HfO₂ with an oxide layer of 75% Yb and 25% Ta", "family": "dipole layers between amorphous silica and largely crystalline hafnia", "design": {"dopant": "Yb", "codopant": "Ta", "share": 25}, "added_cations_1e14_per_cm2": {"Ta": 1.81, "Yb": 5.44}, "method": "Learned potentials made this structure. NEP89 quenched the two films, and PET-MAD relaxed them, and then, with every mass set to 25 u, melted the middle of the stack at 5000 K, held it at 3200 K for 4.5 ps, cooled it to 1400 K in 9 ps and then to 100 K, and relaxed it. r²SCAN in VASP at 420 eV (PAW, Γ point, dipole correction) then relaxed it for up to 12 steps, towards 0.12 eV/Å. Atoms tagged 0 stayed where the potentials put them, and those tagged 2 moved as one body. A threshold shift is the vacuum step of a blank, which is the same stack with a layer of HfO₂, less this stack's. The learned potential is poor for open 4f shells, so it melted Lu in place of Yb, and only the DFT relaxation tells the two apart. There Yb is trivalent, with its 4f electrons held in the core, so their levels are left out of the gap. Our DFT code has no PAW file of Eu, Gd or Yb with 4f in the core, so VASP calculated these cells. The undoped ones are our DFT code's.", "check_against_measurements": "This method missed its check: for six elements, differences between mean shifts were 0.32 V off, where 0.25 was allowed and predicting no change gives 0.44. That supports a large change's direction, and not its size. The other quantities are unchecked. No measured shift was compared for Yb.", "limits": "There is no silicon channel, gate metal or fixed charge, and the layer was put at the interface by hand. The potentials have no explicit long-range electrostatics. PET-MAD's energies favour large dipoles more than r²SCAN's do, so it probably exaggerates differences between layers. The slab's free faces can set its gap. The melt's height is fixed by an assumed volume for each oxide, which the added thickness mostly repeats.", "note": "This is one small glass. Its step scatters from glass to glass by 0.6 to 1.2 V, depending on the layer, so only the mean of many is a prediction. A state's shares are of its weight inside VASP's PAW spheres, and another division would give other shares.", "zero_of_the_shifts": "The blank only adds HfO₂ to HfO₂, which should shift nothing, yet its vacuum step lies 0.26 ± 0.05 V from that of the stack with no layer, for an unknown cause. So the zero of these shifts is unsure by about that much, and those from the blank were mostly more negative than the measured ones.", "threshold_shift_of_all_cells_V": {"mean": 0.003, "standard_error": 0.075, "cells": 128, "mean_from_the_stack_with_no_layer": 0.268}, "r2SCAN": {"vacuum_step_hafnia_less_silica_eV": -2.175, "slab_gap_eV": 2.869, "highest_filled_state_shares": {"Si": 0.01, "O": 0.97, "Hf": 0.0, "Yb": 0.02, "Ta": 0.0}, "lowest_empty_state_shares": {"Si": 0.0, "O": 0.16, "Hf": 0.07, "Yb": 0.07, "Ta": 0.7}, "threshold_shift_V": 0.783, "largest_force_left_eV_per_angstrom": 0.327, "dopants": {"Ta": {"effective_coordination_number": 5.39, "oxygen_bond_angstrom": 1.992, "share_of_its_oxygens_on_Si": 0.36, "share_of_its_oxygens_on_Hf": 0.45}, "Yb": {"effective_coordination_number": 5.4, "oxygen_bond_angstrom": 2.221, "share_of_its_oxygens_on_Si": 0.38, "share_of_its_oxygens_on_Hf": 0.66}}, "Si_O_Si_bridges": 42, "oxygens_on_one_Si": 12, "O_O_bonds": 0}, "structure_from_the_learned_potentials": {"cell_angstrom": [10.5, 10.5, 29.0], "elements": "Si O O O O O O O O O Si Si O Si O O O O O Si O O Si Si Si O O Si O O O O O Si Si Si Si O O O Si O Si O O Si O Si O O O O O O O Si Si O O Si O Si Si O O Si O O O O O Si Hf Hf O Hf Hf O O O Hf O Hf O O O O O O O O O O O Hf Hf O O O O O O O O O O O Hf O O O Hf O Hf Hf O Hf O O Hf O Hf Hf O O Hf O O Hf O O Hf Hf O Hf O O O Hf O Hf O O Hf Yb Yb O O Yb O Yb Yb Ta O O O O Ta Yb O O O O O O O", "tags": "0100100000001111101000011001101000111101010101101010101100100110000111101112121222122222222111221122211212211212121112121222111221112121111212211111111111111111111111", "positions_angstrom": [[1.001, 0.464, 6.19], [0.968, 9.01, 9.738], [0.733, 9.462, 5.564], [10.414, 1.648, 5.849], [2.997, 4.12, 9.564], [9.079, 9.995, 8.528], [3.467, 5.588, 7.403], [7.79, 6.24, 5.202], [2.524, 7.428, 5.577], [0.857, 7.606, 7.515], [3.625, 1.691, 6.654], [9.263, 5.832, 5.785], [2.252, 3.0, 17.601], [4.215, 9.179, 11.53], [10.071, 6.696, 15.62], [9.859, 5.538, 12.153], [7.621, 6.665, 11.462], [1.061, 4.887, 7.752], [9.303, 0.732, 15.67], [0.24, 6.236, 8.145], [2.949, 3.075, 7.141], [9.174, 3.035, 7.882], [0.988, 7.881, 5.913], [8.51, 5.312, 11.275], [4.543, 1.635, 11.77], [4.939, 6.402, 5.254], [7.831, 2.153, 5.824], [9.252, 1.65, 14.309], [0.153, 6.344, 9.722], [4.55, 7.909, 7.334], [4.67, 1.561, 10.168], [6.599, 3.22, 7.882], [0.977, 0.293, 7.796], [2.572, 4.368, 8.015], [7.037, 3.756, 15.104], [0.134, 10.21, 9.103], [10.437, 0.026, 11.944], [7.408, 9.045, 10.378], [10.41, 6.859, 5.192], [5.492, 8.276, 11.974], [3.802, 6.824, 6.369], [7.514, 2.434, 10.138], [9.294, 2.764, 6.258], [8.311, 4.757, 9.72], [5.089, 1.95, 5.986], [6.596, 7.737, 10.887], [3.548, 2.933, 12.022], [7.906, 3.385, 8.859], [7.91, 2.566, 14.359], [3.947, 0.714, 7.887], [7.703, 4.145, 12.151], [9.305, 6.053, 7.409], [10.347, 0.672, 10.434], [6.349, 5.993, 7.364], [1.46, 0.238, 12.506], [6.704, 3.175, 11.332], [7.565, 9.588, 8.858], [6.233, 4.165, 5.427], [2.871, 8.502, 12.165], [6.339, 5.727, 5.758], [6.504, 0.295, 8.632], [4.922, 0.37, 9.099], [3.867, 4.236, 10.911], [2.498, 0.951, 5.742], [7.126, 8.416, 7.839], [6.422, 2.822, 6.295], [9.533, 4.225, 5.533], [4.158, 0.162, 12.337], [5.74, 7.106, 9.655], [5.481, 4.102, 10.718], [4.397, 9.552, 9.952], [5.906, 7.376, 8.069], [8.344, 6.762, 16.67], [7.87, 1.42, 17.259], [6.82, 9.481, 20.114], [8.677, 7.084, 23.379], [4.939, 8.822, 19.634], [1.674, 8.338, 21.794], [4.855, 8.601, 17.721], [1.677, 0.363, 21.989], [3.426, 9.75, 22.278], [5.176, 8.338, 21.796], [5.506, 3.182, 19.657], [10.43, 5.934, 23.802], [3.426, 3.127, 23.749], [8.677, 5.611, 21.993], [10.426, 8.374, 23.751], [5.175, 3.087, 21.793], [6.922, 3.126, 23.749], [6.926, 8.376, 23.754], [3.428, 0.687, 23.803], [6.839, 7.632, 15.697], [9.178, 8.514, 17.353], [7.524, 7.172, 18.746], [3.427, 4.499, 22.278], [10.426, 9.748, 22.281], [9.538, 2.591, 17.753], [9.146, 5.238, 17.877], [10.427, 3.125, 23.747], [6.926, 0.686, 23.808], [1.677, 3.088, 21.793], [1.471, 8.16, 17.601], [10.059, 4.329, 20.146], [3.427, 5.936, 23.805], [3.586, 4.278, 20.141], [8.676, 8.338, 21.796], [5.178, 0.362, 21.989], [8.696, 8.857, 19.34], [1.48, 0.67, 17.34], [5.175, 5.613, 21.99], [1.536, 5.769, 18.473], [6.926, 9.749, 22.283], [10.121, 8.96, 12.153], [1.678, 7.083, 23.376], [2.438, 1.269, 18.946], [6.541, 0.172, 16.451], [1.539, 6.369, 16.212], [8.676, 0.362, 21.994], [0.712, 4.326, 16.253], [5.177, 1.834, 23.376], [3.488, 7.308, 19.719], [8.676, 1.834, 23.378], [5.176, 7.084, 23.379], [6.925, 5.937, 23.803], [6.959, 4.57, 20.24], [5.59, 9.078, 15.989], [3.389, 10.045, 19.989], [10.427, 0.686, 23.803], [1.678, 1.835, 23.376], [10.006, 7.127, 19.826], [0.119, 9.535, 20.076], [1.313, 7.881, 19.598], [6.925, 4.5, 22.278], [4.345, 1.937, 18.53], [10.428, 4.499, 22.277], [8.794, 0.228, 18.628], [7.138, 2.112, 19.13], [4.08, 9.527, 14.727], [8.546, 5.689, 19.688], [1.679, 5.613, 21.986], [0.401, 3.954, 18.325], [3.422, 8.377, 23.748], [8.676, 3.088, 21.794], [3.558, 5.608, 18.688], [10.07, 4.982, 14.241], [0.313, 9.58, 16.396], [6.004, 2.078, 12.32], [3.403, 5.506, 16.557], [3.502, 4.655, 13.787], [8.045, 5.022, 15.236], [9.222, 1.92, 19.938], [4.5, 3.366, 16.625], [2.402, 9.69, 13.856], [1.587, 0.552, 14.985], [9.405, 0.894, 12.914], [5.238, 4.567, 18.2], [0.847, 2.17, 19.576], [1.409, 2.291, 15.901], [0.853, 7.588, 11.204], [3.455, 5.452, 11.853], [2.949, 2.856, 15.058], [1.731, 5.657, 14.3], [6.692, 3.004, 16.531], [1.506, 8.419, 14.867], [0.016, 2.724, 14.49], [5.49, 4.123, 14.661]]}, "structure_after_r2SCAN": {"cell_angstrom": [10.5, 10.5, 29.0], "elements": "Si O O O O O O O O O Si Si O Si O O O O O Si O O Si Si Si O O Si O O O O O Si Si Si Si O O O Si O Si O O Si O Si O O O O O O O Si Si O O Si O Si Si O O Si O O O O O Si Hf Hf O Hf Hf O O O Hf O Hf O O O O O O O O O O O Hf Hf O O O O O O O O O O O Hf O O O Hf O Hf Hf O Hf O O Hf O Hf Hf O O Hf O O Hf O O Hf Hf O Hf O O O Hf O Hf O O Hf Yb Yb O O Yb O Yb Yb Ta O O O O Ta Yb O O O O O O O", "tags": "0100100000001111101000011001101000111101010101101010101100100110000111101112121222122222222111221122211212211212121112121222111221112121111212211111111111111111111111", "positions_angstrom": [[1.001, 0.464, 6.19], [0.796, 8.964, 9.819], [0.733, 9.462, 5.564], [10.414, 1.648, 5.849], [3.013, 4.147, 9.556], [9.079, 9.995, 8.528], [3.467, 5.588, 7.403], [7.79, 6.24, 5.202], [2.524, 7.428, 5.577], [0.857, 7.606, 7.515], [3.625, 1.691, 6.654], [9.263, 5.832, 5.785], [2.029, 3.147, 17.454], [4.199, 9.273, 11.522], [9.814, 6.751, 15.489], [9.817, 5.715, 12.075], [7.549, 6.701, 11.462], [1.061, 4.887, 7.752], [9.031, 0.752, 15.497], [0.24, 6.236, 8.145], [2.949, 3.075, 7.141], [9.174, 3.035, 7.882], [0.988, 7.881, 5.913], [8.478, 5.394, 11.209], [4.534, 1.72, 11.729], [4.939, 6.402, 5.254], [7.831, 2.153, 5.824], [9.046, 1.698, 14.164], [0.172, 6.335, 9.722], [4.55, 7.909, 7.334], [4.703, 1.64, 10.127], [6.599, 3.22, 7.882], [0.977, 0.293, 7.796], [2.572, 4.368, 8.015], [6.801, 3.82, 14.972], [0.119, 10.205, 9.082], [10.574, 0.295, 11.909], [7.41, 9.056, 10.388], [10.41, 6.859, 5.192], [5.453, 8.339, 11.984], [3.802, 6.824, 6.369], [7.517, 2.474, 10.159], [9.294, 2.764, 6.258], [8.278, 4.8, 9.682], [5.089, 1.95, 5.986], [6.533, 7.782, 10.891], [3.543, 3.018, 11.985], [7.906, 3.385, 8.859], [7.706, 2.62, 14.266], [3.947, 0.714, 7.887], [7.751, 4.207, 12.133], [9.305, 6.053, 7.409], [10.364, 0.733, 10.365], [6.349, 5.993, 7.364], [1.58, 0.702, 12.382], [6.701, 3.254, 11.33], [7.565, 9.588, 8.858], [6.233, 4.165, 5.427], [2.81, 8.62, 12.063], [6.339, 5.727, 5.758], [6.504, 0.295, 8.632], [4.93, 0.412, 9.095], [3.86, 4.316, 10.908], [2.498, 0.951, 5.742], [7.126, 8.416, 7.839], [6.422, 2.822, 6.295], [9.533, 4.225, 5.533], [4.211, 0.243, 12.29], [5.702, 7.138, 9.655], [5.488, 4.214, 10.743], [4.403, 9.602, 9.941], [5.906, 7.376, 8.069], [8.076, 6.883, 16.487], [7.635, 1.496, 17.035], [6.56, 9.57, 19.895], [8.424, 7.21, 23.139], [4.674, 8.922, 19.406], [1.42, 8.464, 21.555], [4.591, 8.753, 17.497], [1.423, 0.489, 21.749], [3.172, 9.876, 22.038], [4.922, 8.464, 21.557], [5.28, 3.318, 19.435], [10.176, 6.06, 23.562], [3.172, 3.253, 23.51], [8.423, 5.737, 21.753], [10.173, 8.5, 23.511], [4.921, 3.214, 21.553], [6.668, 3.252, 23.509], [6.672, 8.502, 23.514], [3.174, 0.813, 23.563], [6.567, 7.747, 15.524], [8.908, 8.617, 17.16], [7.268, 7.261, 18.53], [3.173, 4.625, 22.038], [10.173, 9.875, 22.041], [9.339, 2.67, 17.469], [8.886, 5.329, 17.669], [10.173, 3.252, 23.508], [6.672, 0.813, 23.568], [1.423, 3.215, 21.553], [1.21, 8.305, 17.469], [9.808, 4.445, 19.922], [3.173, 6.062, 23.566], [3.345, 4.404, 19.917], [8.422, 8.464, 21.557], [4.924, 0.489, 21.749], [8.437, 8.964, 19.118], [1.314, 0.807, 17.157], [4.922, 5.739, 21.75], [1.262, 5.892, 18.262], [6.672, 9.875, 22.043], [10.657, 9.238, 12.476], [1.424, 7.209, 23.137], [2.203, 1.425, 18.781], [6.285, 0.27, 16.252], [1.298, 6.588, 15.965], [8.422, 0.488, 21.754], [0.49, 4.399, 16.042], [4.923, 1.96, 23.137], [3.247, 7.395, 19.47], [8.422, 1.96, 23.138], [4.922, 7.21, 23.139], [6.671, 6.063, 23.563], [6.692, 4.712, 20.018], [5.31, 9.198, 15.763], [3.155, 10.174, 19.786], [10.173, 0.812, 23.564], [1.424, 1.962, 23.136], [9.738, 7.232, 19.614], [-0.152, 9.633, 19.869], [1.056, 7.958, 19.407], [6.671, 4.626, 22.038], [4.121, 2.052, 18.348], [10.174, 4.626, 22.038], [8.519, 0.341, 18.438], [6.922, 2.276, 18.906], [3.739, 9.614, 14.589], [8.301, 5.799, 19.467], [1.425, 5.74, 21.747], [0.128, 4.081, 18.092], [3.169, 8.503, 23.508], [8.422, 3.214, 21.555], [3.271, 5.697, 18.435], [9.826, 5.028, 14.145], [0.08, 9.681, 16.263], [5.991, 2.162, 12.301], [3.124, 5.622, 16.282], [3.276, 4.809, 13.759], [7.774, 5.109, 15.093], [8.962, 2.032, 19.719], [4.263, 3.382, 16.459], [2.066, 9.77, 13.673], [1.19, 0.599, 14.819], [9.323, 0.977, 12.759], [4.954, 4.671, 17.963], [0.571, 2.279, 19.346], [1.16, 2.39, 15.758], [0.863, 7.499, 11.277], [3.354, 5.544, 11.804], [2.712, 2.917, 14.903], [1.448, 5.809, 14.086], [6.44, 3.066, 16.388], [1.294, 8.462, 14.848], [-0.231, 2.802, 14.35], [5.259, 4.167, 14.518]]}, "run_times": ["melt and quench of 2 cells with the learned potential PET-MAD, 64 runs (166 atoms): 2,061 to 5,567 s each on 4 vCPUs (AMD EPYC, Intel Xeon).", "r²SCAN relaxation in VASP, 128 runs (166 atoms): 935 to 7,889 s each on 16 vCPUs (AMD EPYC, Intel Xeon).", "HSE06 single point in VASP, 4 runs (166 atoms): 1,552 to 1,945 s each on 16 vCPUs (AMD EPYC)."]}